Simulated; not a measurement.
{"formula": "C12H8FeMoN2O4", "space_group": "P2_1/m", "property": "effective masses", "method": {"name": "r²SCAN+rVV10 without spin–orbit coupling or phonons, as the bare bands' conductivity masses, averaged over each edge's carriers at 300 K", "program": "The DFT code and BoltzTraP2 26.3.1", "known_error": "We have no test on magnets or on bands as narrow as its electrons' and holes', whose masses depend strongly on the functional, and whose real carriers often hop as small polarons."}, "notes": ["A carrier's mass is the harmonic mean over directions.", "The distance to the next band is the least at one k-point, among the states within 0.1 eV of the edge.", "A density-of-states mass is that of one band with both spins which would hold as many carriers.", "The moments are held in their order, which a real crystal may have lost at 300 K. Another order, even of nearly the same energy, can halve or double a heavy mass.", "Coordinates of k are in the reciprocal axes of the conventional cell.", "The remaining notes are on the crystal's structure and ground state.", "Without a U, the gap in r²SCAN+rVV10 of a compound with moments on an open d shell can be several times too narrow.", "r²SCAN+rVV10 can choose the wrong magnetic order, or give one to a crystal that really has none."], "caution": "Some of these results are doubtful; see the notes after them.", "values": {"electron_mass_mₑ": 11, "electron_masses_by_direction_mₑ": {"along b": 7.6, "along c": 9.6, "normal to the bc plane": 22}, "electron_density_of_states_mass_mₑ": 8.2, "effective_density_of_conduction_states_at_300_K_per_cm3": 5.9e+20, "conduction_bottom_at": "near k = (0, 0.33, 0)", "distance_to_the_next_conduction_band_of_its_spin_eV": 0.0, "distance_to_the_conduction_bottom_of_the_other_spin_eV": 0.18, "hole_mass_mₑ": 4.4, "hole_masses_by_direction_mₑ": {"along b": 1.9, "at 13° from [101]": 7.8, "at 3° from [10−1]": 35}, "hole_density_of_states_mass_mₑ": 3.2, "effective_density_of_valence_states_at_300_K_per_cm3": 1.4e+20, "valence_top_at": "zone-boundary point k = (0, 0, 0.5)", "distance_to_the_next_valence_band_of_its_spin_eV": 0.13, "distance_to_the_valence_top_of_the_other_spin_eV": 1.4}, "structure": {"cell": {"a": 8.791, "b": 6.303, "c": 10.484, "beta": 100.61}, "sites": [["N", "2e", 0.0682, 0.25, 0.3885], ["N", "2e", 0.1436, 0.25, 0.1556], ["H", "2e", 0.1225, 0.25, 0.8341], ["H", "2e", 0.1308, 0.25, 0.5874], ["H", "2e", 0.3087, 0.25, 0.0387], ["H", "2e", 0.5566, 0.25, 0.1925], ["H", "2e", 0.6261, 0.25, 0.9759], ["H", "2e", 0.6403, 0.25, 0.4366], ["H", "2e", 0.8356, 0.25, 0.8389], ["H", "2e", 0.8593, 0.25, 0.6262], ["Fe", "2e", 0.2885, 0.25, 0.34], ["Mo", "2e", 0.4975, 0.25, 0.6831], ["C", "2e", -0.0096, 0.25, 0.1597], ["C", "2e", 0.0332, 0.25, 0.5071], ["C", "2e", 0.0782, 0.25, 0.924], ["C", "2e", 0.1856, 0.25, 0.0402], ["C", "2e", 0.6768, 0.25, 0.1818], ["C", "2e", 0.7158, 0.25, 0.0622], ["C", "2e", 0.7598, 0.25, 0.4231], ["C", "2e", 0.7926, 0.25, 0.2969], ["C", "2e", 0.874, 0.25, 0.0477], ["C", "2e", 0.881, 0.25, 0.5278], ["C", "2e", 0.9222, 0.25, 0.9272], ["C", "2e", 0.9499, 0.25, 0.2847], ["O", "2e", 0.3747, 0.25, 0.7929], ["O", "2e", 0.3854, 0.25, 0.5227], ["O", "4f", 0.3837, 0.5169, 0.2946]], "relaxed_in": "r²SCAN+rVV10", "starting_structure": "a measured one from the Crystallography Open Database"}, "ground_state": {"method": "r²SCAN+rVV10", "program": "dft", "energy_above_hull_meV_per_atom": 173, "magnetic_order": "ferromagnetic", "kind_of_order_is_decided_in_this_method": false}, "notes_on_the_results": {"notes": ["HSE06 puts the conduction bottom at zone-boundary point k = (0.5, 0, −0.5), so the electrons' masses may differ from these.", "The gap of these bands, 0.58 eV, is well under HSE06's, 1.60, but HSE06 can overstate the gaps of such compounds, so either may be the nearer.", "The real crystal may be a metal, without these band edges.", "The remaining notes are on the crystal's structure and ground state.", "The crystal's relaxation moved far from the starting structure.", "Its volume ends 6% smaller than in the measured structure from which it began. The calculation leaves out thermal and zero-point expansion.", "The magnetic order is undecided, since the lowest states are too close to rank with confidence."]}, "run_times": {"this_property": ["r²SCAN+rVV10 single point with band energies, 6 runs (56 atoms, 72 k-points, spin-polarised): from 53 s (bands at 33 k-points) to 2.6 min (bands at 320 k-points) on 16 vCPUs (AMD EPYC), summing to 10 min.", "BoltzTraP2, band interpolation and Boltzmann transport (56 atoms, 11 bands, 345 irreducible k-points): 5 s on 4 vCPUs (Intel Xeon).", "Together these used 2.7 vCPU-hours."]}}